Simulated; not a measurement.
{"formula": "TeSe2", "space_group": "C2/m", "property": "dielectric response", "method": {"name": "r²SCAN perturbation theory for the field, and r²SCAN+rVV10 finite displacements for the vibrations, at 0 K", "program": "dft", "known_error": "In our tests against measurements, in r²SCAN, electronic permittivities of main-group and closed-shell compounds were typically 4% too high (65 crystals)."}, "notes": ["In our tests on crystals that have gaps under 1.5 eV and no Pb or Bi, the electronic permittivity was up to 40% off.", "The indices and the reflectance, at normal incidence, hold well below the gap and above the vibrations, and the polarisability is by Clausius and Mossotti's relation. A single permittivity is a mean over directions, and the single index and the reflectance follow from the mean electronic permittivity. The principal indices are listed lowest first, and the birefringence is their spread.", "Tensors have x along a and y in the plane of a and b, and a Born tensor is that of the atom at its site's listed position, with a row for each direction of the field.", "The listed frequencies are harmonic, at Γ and transverse, with each degenerate set given once, and a negative one is imaginary. Stability away from Γ wasn't calculated.", "The values leave out spin–orbit coupling.", "The remaining notes are on the crystal's structure and ground state.", "Without spin–orbit coupling, a narrow gap in r²SCAN+rVV10 of a compound of Sb, Te, Hg or Tl can be too wide as well as too narrow."], "caution": "Some of these results are doubtful; see the notes after them.", "values": {"static_permittivity": null, "electronic_permittivity": 12.3, "ionic_permittivity": null, "refractive_index": 3.51, "principal_refractive_indices": [2.418, 3.682, 4.184], "birefringence": 1.765, "reflectance_below_the_gap": 0.309, "electronic_polarisability_Å3_per_formula_unit": 18.2, "static_permittivity_tensor": null, "electronic_permittivity_tensor": [[6.03, 0, -1.17], [0, 17.5, 0], [-1.17, 0, 13.4]], "born_charges_e": [{"site": "Te", "mean": 3.36, "tensor": [[-0.49, 0, -0.2], [0, 7.31, 0], [1.46, 0, 3.26]]}, {"site": "Se", "mean": -1.68, "tensor": [[0.24, 0, 0.1], [0, -3.66, 0], [-0.73, 0, -1.63]]}], "infrared_active_frequencies_cm-1": [-41, 113, 169], "permittivity_that_each_adds": null, "other_optical_frequencies_cm-1": [134, 161, 254], "highest_polar_longitudinal_frequency_cm-1": 185}, "structure": {"cell": {"a": 10.18, "b": 3.925, "c": 5.105, "beta": 109.18}, "sites": [["Te", "2a", 0, 0, 0], ["Se", "4i", 0.4044, 0, 0.5841]], "relaxed_in": "r²SCAN+rVV10", "starting_structure": "a calculated one from the Alexandria database"}, "ground_state": {"method": "r²SCAN+rVV10", "program": "dft", "energy_above_hull_meV_per_atom": 58, "magnetic_order": "none"}, "notes_on_the_results": {"notes": ["Light that passes straight through the layers has indices of 3.606 and 4.184, which differ by 0.578. The least direct gap is only 1.17 eV in r²SCAN+rVV10, whose gaps are usually too narrow, so the electronic permittivity and the figures that grow with it may be too large. In our tests r²SCAN's ε∞ was 7% above measurement in GaAs, but 29% in Cu₂O, whose band edge has d states.", "The static permittivity is too unsure to count as a result. A vibration at Γ is imaginary, at 41i cm⁻¹, so in r²SCAN+rVV10 the crystal would distort, unless zero-point motion or heat holds it. The ions' response holds only at a minimum. Moving the atoms along the vibration at 41i cm⁻¹ would lower the space group to C2. From the electrons and the real vibrations alone, the static permittivity would be 17.5 along b, and from 5.90 to 17.9 in the plane of a and c, with a mean of 13.8. That leaves out a polar vibration that came out imaginary or at zero, so a real crystal's value may be far higher for a field along that vibration's dipole.", "The lowest optical vibration's kinetic energy is 55% Te and 45% Se, and the highest one's 100% Se.", "The structure's symmetry forbids piezoelectricity.", "The remaining notes are on the crystal's structure and ground state.", "The crystal lies 58 meV per atom above another structure of this formula, one from the Materials Project in space group C2, whose strongest bonds, judged by their lengths, form chains."]}, "run_times": {"this_property": ["r²SCAN+rVV10 finite-difference Γ-point phonons with their ground state (3 atoms, 240 k-points): 13 s on 16 vCPUs (Intel Xeon).", "r²SCAN DFPT permittivity and Born charges with their ground state (3 atoms, 240 k-points, 1,089-point k-mesh for the density and further k-points of its own for the field's response): 26 s on 16 vCPUs (Intel Xeon).", "Together these used 10 vCPU-minutes."]}}